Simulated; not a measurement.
{"formula": "Mg4RhPt3", "space_group": "I4/mmm", "property": "optical response and colour of a metal", "method": {"name": "r²SCAN", "program": "dft", "known_error": "In our tests on 21 metals, its reflectance near 633 nm missed the measured one by 4 percentage points in the median, but by 19 to 28 in copper, TiN and AuAl₂, and in an earlier test by 38 in VN."}, "notes": ["The spectrum is that of independent particles, without local fields or spin–orbit coupling. The free electrons' damping isn't calculated, but taken as 0.1 eV. The transitions between bands are smeared by 0.1 eV, and their lifetimes, which would smooth peaks and dips, are left out.", "A reflectance is a flat surface's at normal incidence, and the colour is that of its mirror reflection in daylight. They and ε are means over polarisations. The film is free-standing and has that mean ε, and the sunlight is AM1.5G. The sphere is far smaller than the wavelength, and a value for a range is a mean over photon energy.", "The lowest plasmon is taken as the first energy at which ε₁ rises through zero with an ε₂ under 2, or under 5 if that zero is sharp. The strongest peak of energy loss can lie far higher. Over 8 eV ε₁ often grazes zero, so the plasmon can be many eV wide, and another zero could have counted. Its energy hasn't been tested against measurement."], "structure": {"cell": {"a": 4.42, "c": 12.407}, "sites": [["Mg", "8g", 0, 0.5, 0.1232], ["Rh", "2a", 0, 0, 0], ["Pt", "2b", 0, 0, 0.5], ["Pt", "4e", 0, 0, 0.249]], "relaxed_in": "r²SCAN", "starting_structure": "a guess, made by putting other elements into another crystal's structure, and relaxing or resizing it with learned potentials"}, "values": {"unscreened_plasma_energy_of_free_electrons_eV": 5.67, "least_unscreened_plasma_energy_over_polarisations_eV": 5.5, "polarisation_of_plasmon_and_onset": "none, as they are those of the mean ε", "lowest_plasmon_eV": 15.74, "interband_onset_eV": null, "reflectance_percent": {"450 nm": 59, "550 nm": 66, "633 nm": 68, "650 nm": 68}, "permittivity_at_633_nm": {"ε1": -12, "ε2": 19}, "interband_ε2": {"0.5 eV": 56, "0.75 eV": 47, "1 eV": 43, "1.25 eV": 32, "1.5 eV": 26, "2 eV": 18, "3 eV": 8.7, "5 eV": 5.3}, "plasmonic_quality_−ε1/ε2_at_633_nm": 0.65, "colour_CIELAB": {"L*": 85, "a*": 0, "b*": 6, "C*": 6}, "sunlight_absorbed_by_an_opaque_piece_percent": 31, "daylight_through_a_10_nm_film_percent": 27, "width_of_hyperbolic_range_eV": 0.0, "absorption_of_a_small_sphere_in_water_um2_per_um3": {"400 to 700 nm": 20, "700 to 1350 nm": 4.0}, "mean_interband_ε2_from_800_to_2500_nm": 40}, "ground_state": {"method": "r²SCAN", "program": "dft", "energy_above_hull_meV_per_atom": 4, "magnetic_order": "none"}, "notes_on_the_results": {"notes": ["The free electrons' plasma energy is 5.67 eV (5.8 across c and 5.5 along c). The mean ε₁ first rises through zero at 6.92 eV, but with an ε₂ of 2.5 that is too damped to count as a plasmon. With such a loss a zero counts only if its width is under a fifth of its energy, and this one's width is 3.74 eV. The lowest zero that is sharp, or has little loss, is the plasmon at 15.74 eV.", "The mean ε₂ of the transitions between bands is already over 1 at 0.3 eV, the lowest energy that is looked at, so no onset is given. A clear window, in which it stays under 1 just above the plasmon, is looked for only where the plasmon lies under 5 eV.", "At 633 nm, depending on the polarisation, it reflects 69% across c and 66% along c, a contrast of 2 points by the unrounded values.", "The absorption of a small sphere of it in water has no strong, clear peak between 0.5 and 5 eV, but rises to 87 μm² per μm³ by 5 eV. The sphere's plasmon needs ε₁ near −3.5 and a small ε₂."]}, "run_times": {"this_property": ["r²SCAN single point with independent-particle optics (8 atoms, 512 k-points, 116 bands, k·p interpolation between the k-points): 95 s on 4 vCPUs (AMD EPYC)."]}}